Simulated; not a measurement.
{"formula": "CdMnO2Cl", "space_group": "P2_1/m", "property": "magnetic ground state among collinear orders", "method": {"name": "r²SCAN+U (U = 1.7 eV on Mn)", "program": "dft", "known_error": "On oxides and halides with a U in our tests, it told rightly whether a magnet has a net moment or is an antiferromagnet in 158 of 184, missed measured ordered moments by 0.3 μB on average, and gave an order to 10 of 11 that really have none. Its competing phases and elements may have used any of our builds. Put on one zero, their energies agreed within 0.13 meV per atom in nine of ten, but about one magnetic run in fifty ended in another state."}, "notes": ["The moments are spins alone, and a site's is that within a sphere whose radius is about 0.4 of its atom's shortest bond.", "In our tests on oxides, the gap in r²SCAN with a U missed measured ones by 0.5 eV on average, and was about as often too wide as too narrow."], "caution": "Some of these results are doubtful; see the notes after them.", "structure": {"cell": {"a": 6.204, "b": 3.7, "c": 7.865, "beta": 101.24}, "sites": [["Cd", "2e", 0.2343, 0.25, 0.0828], ["Mn", "2e", 1.0005, 0.25, 0.6399], ["O", "2e", 0.0548, 0.25, 0.4061], ["O", "2e", 0.9266, 0.25, 0.8559], ["Cl", "2e", 0.4182, 0.25, 0.7994]], "relaxed_in": "r²SCAN+U (U = 1.7 eV on Mn)", "starting_structure": "a calculated one from the Alexandria database"}, "values": {"magnetic_order": "antiferromagnetic", "kind_of_order_is_decided_in_this_method": true, "net_moment_μB_per_formula_unit": 0.0, "site_moments_μB": {"Mn": [3.22, -3.22], "Cl": [0.03, -0.03]}, "list_of_orders": [{"order": "the ground state's order (spins opposed in all of the Mn–Mn pairs at 2.88 Å, none at 3.70 Å, none at 5.95 Å, all at 5.97 Å and all at 6.20 Å)", "energy_meV_per_magnetic_atom": -18.6}, {"order": "spins opposed in all of the Mn–Mn pairs at 2.88 Å, none at 3.70 Å, none at 5.95 Å, all at 5.97 Å and none at 6.20 Å", "energy_meV_per_magnetic_atom": -18.0}, {"order": "spins opposed in all of the Mn–Mn pairs at 2.88 Å, none at 3.70 Å, all at 5.95 Å, all at 5.97 Å and all at 6.20 Å", "energy_meV_per_magnetic_atom": -17.7}, {"order": "spins opposed in all of the Mn–Mn pairs at 2.88 Å, none at 3.70 Å, all at 5.95 Å, all at 5.97 Å and none at 6.20 Å", "energy_meV_per_magnetic_atom": -17.3}, {"order": "parallel spins", "energy_meV_per_magnetic_atom": 0}, {"order": "spins opposed in half of the Mn–Mn pairs at 2.88 Å, all at 3.70 Å, half at 5.95 Å, half at 5.97 Å and all at 6.20 Å", "energy_meV_per_magnetic_atom": 7.7}]}, "ground_state": {"method": "r²SCAN+U", "program": "dft", "energy_above_hull_meV_per_atom": 80}, "notes_on_the_results": {"notes": ["By their coarse meshes of k-points, the list's energies can be several meV off.", "Spins are opposed in all of the Mn–Mn pairs at 2.87 Å and in none at 3.70 Å. The spins form (1 0 −1) layers 1.5 to 3.8 Å apart, two up and two down. The pairs that O bridges at over 140° are Mn–O–Mn at 3.70 Å (153°), all parallel.", "This is the lowest state found from ten collinear starts. The list's distances and energies, per Mn, are from rougher runs with fewer k-points, on the structure relaxed from parallel spins. With the two compared states relaxed and with the full k-points, this state lies 18.9 meV per Mn below parallel spins. The list leaves out further states, from −0.5 up.", "The electrons with a U may settle in several states, and this is the lowest that a search found in this cell."]}}